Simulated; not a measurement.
{"formula": "Cu2MgSnTe4", "space_group": "I-4", "property": "point defect", "of": {"defect": "Sn vacancy"}, "method": {"name": "r²SCAN+rVV10 supercell at one k-point, searched from several starting structures in PBEsol, corrected for its size, and set against HSE06's band edges", "program": "VASP 6.6.1, with our DFT code for the band edges and the permittivity, and pydefect 0.10.1 for the correction"}, "notes": ["The remaining notes are on the crystal's structure and ground state.", "The ground state's two gaps alone don't show whether spin–orbit coupling has inverted the bands.", "r²SCAN+rVV10 puts Cu's and Ag's filled d levels too high, so such a compound's gap is typically 0.6 to 1.1 eV too narrow, and can close.", "With spin–orbit coupling a gap in r²SCAN+rVV10 is usually too narrow, unless the bands are inverted, so it needn't be nearer the real one than the gap without."], "caution": "Some of these results are doubtful; see the notes after them.", "values": {"stable_charges": null, "transition_levels": null, "formation_energy_with_fermi_level_at_valence_band_top_eV": null, "formation_energy_with_fermi_level_in_mid_gap_eV": null}, "structure": {"cell": {"a": 6.178, "c": 12.358}, "sites": [["Cu", "2a", 0, 0, 0], ["Cu", "2c", 0, 0.5, 0.25], ["Mg", "2b", 0, 0, 0.5], ["Sn", "2d", 0, 0.5, 0.75], ["Te", "8g", 0.2196, 0.2509, 0.1233]], "relaxed_in": "r²SCAN+rVV10", "starting_structure": "a calculated one from the Open Quantum Materials Database"}, "ground_state": {"method": "r²SCAN+rVV10", "program": "our DFT code", "energy_above_hull_meV_per_atom": 30, "magnetic_order": "none"}, "notes_on_the_results": {"notes": ["Charges from +2 to −4 were calculated, in a supercell of 48 atoms whose images lie 11.6 Å apart. There, at one mean-value k-point, away from Γ, VASP relaxed 30 defect structures with PBEsol, and then, with r²SCAN+rVV10, the best at each charge that the defect held. A relaxation stops, often at its first step in the second functional, once it is predicted to gain under 4 meV more in the first or 8 meV in the second, and that gain is counted. One that runs out of steps may have up to 50 meV left. The size correction (after Kumagai and Oba) uses a static permittivity of 11.8 to 12.0 by axis, from our DFT code's perturbation theory with r²SCAN. That functional gives this crystal a direct gap of only 0.30 eV, so the permittivity is a rough one, from a coarse k-mesh that avoids the points of high symmetry.", "The band edges are HSE06's, by our DFT code, 0.7 eV apart. Aligned by the mean electrostatic potential, HSE06's valence-band top lies 0.41 eV below r²SCAN+rVV10's, and its conduction-band bottom 0.09 eV above r²SCAN+rVV10's, whose gap is 0.21 eV with the supercell's settings. These values leave out spin–orbit coupling, which narrows the ground state's gap by 0.15 eV. Unless it is said below, a deep level stays put while those edges move, so its depth changes by that edge's shift.", "The defect's levels aren't settled, since at a charge of 0 the whole cell rearranged. Started from the same rearrangement, the perfect supercell gains nothing that matters in PBEsol, so the rearrangement is the defect's own, and reaches too far for this cell.", "The study goes on without counting those runs of the defect, so none of the numbers below is settled. As the Fermi level rises through the gap, the defect's charge goes from +2 to +1, then −2. (+2/+1) lies 0.20 eV above the valence-band top and 0.51 eV below the conduction-band bottom. (+1/−2) isn't settled: at a charge of 0, a state that holds its electron may be missing. The charge of +1 may not be stable at all, since the state at a charge of −1 may lie lower. The charge of −2 may not be stable at all, since the state at a charge of 0 may lie lower.", "At a charge of −2, with two unpaired electrons and 53% of the atoms' spin on four Te and two Cu, its 4 nearest Te (at first 2.80 Å away) move about 0.25 Å inwards. At a charge of +1, with one unpaired electron and 68% of the atoms' spin on four Te, one Te atom nearby moves 2.9 Å, into the empty site, and then has 3 Te at 2.90 to 2.95 Å. At a charge of +2, one Te atom nearby moves 2.6 Å, into the empty site, and then has 3 Te at 2.88 Å.", "Formation energy, not settled: 2.57 eV with the Fermi level in mid-gap (2.14 eV at the valence-band top and 1.86 eV at the conduction-band bottom), under the conditions of growth that favour the defect most, with a chemical potential, counted from the element at 0 K, of −0.48 eV for Sn, in equilibrium with solid MgTe from the Materials Project, solid SnTe from the Materials Project and solid MgTe₂ from the Materials Project. Under the conditions that favour it least, it costs 0.13 eV more. These energies put the crystal 30 meV per atom above its competing phases of other formulas, so it is taken as level with them, which narrows the chemical potentials' range or fixes them.", "At a charge of +2 the defect can capture an electron from the conduction-band bottom, which frees 0.51 eV. Its luminescence isn't settled, since its levels aren't, so these numbers are only for information. The atoms then move, by 5.0 amu^½ Å in mass-weighted distance, and give 0.17 eV to phonons, so the emission peaks at 0.34 eV. Of that relaxation, 0.04 eV is the correction for the cell's size, mostly for the ions' polarisation beyond it. The motion and its forces are only those within the cell. By the forces that set off that motion, the phonons' mean energy is 13 meV, and so the Huang–Rhys factor is 13. That makes the band 0.11 eV wide at half its height in the cold, and 0.22 eV at 300 K. The two states' parabolas cross 0.17 eV up, which is the classical barrier to capture without light. Any error in HSE06's gap passes into these energies.", "At a charge of 0 at least one starting structure didn't settle, or rearranged the whole cell, and is left out. At a charge of −2 or above, the vacancy's holes can bond the anions around it in many ways. So further starting structures brought those anions together, or moved one towards the empty site. The most promising new structures, if any, were also relaxed in r²SCAN+rVV10, and count where it finds them clearly lower. A still lower one isn't ruled out. The spin isn't settled, since with no unpaired electrons the charge of −2 lies only about 0.06 eV higher than with two. That near the valence-band top, and at so high a charge, (+2/+1) may not lie in the gap at all, given the error of the correction for the cell's size.", "These further numbers aren't settled. Another state at a charge of 0 isn't counted, since the whole cell rearranged. If it is counted, then by r²SCAN+rVV10's own states, at +2, +1, 0, −1, −2, −3 and −4, (−1/−2) lies 0.05 eV inside the valence band, (+1/−2) lies 0.32 eV above the valence-band top, the metastable (+1/0) lies 0.32 eV below the conduction-band bottom and the uncounted state at a charge of 0 misses being stable by 0.07 eV. A carrier in a wide orbital is counted from its band edge there, and moves with it from r²SCAN to HSE06. The energy of so spread a hole depends on the cell. At its one k-point, the perfect crystal's highest filled level lies 0.30 eV below the valence-band top.", "Each charge's spin was chosen at a k-point that splits degenerate levels, and in PBEsol unless another came close there, so a higher one may be the true one. At a charge of +1 and +2 it has in effect become Te on Sn's site beside a vacancy of Te. No barrier to that change was calculated, so a plain vacancy may persist, with other levels. Only the nearest neighbours are listed, so longer bonds may be left out."], "on_the_method": {"known_error": "This sort of defect wasn't checked systematically, but donors' levels deeper than 0.1 eV were 0.4 eV from measured ones on average, and anion vacancies' 0.6 eV; formation energies were 0.5 eV off for Schottky and Frenkel pairs, nearly all in halides, and a like calculation of neutral oxygen vacancies was 0.8 eV off."}}, "run_times": {"this_property": ["Our DFT code, r²SCAN single point, 2 runs (8 atoms): 8 s (36 k-points) and 13 s (144 k-points) on 4 vCPUs (AMD EPYC).", "Our DFT code, r²SCAN single point with band energies, 3 runs (8 atoms, 5×5×5 k-mesh): from 11 s (bands at 3 k-points) to 29 s (bands at 80 k-points) on 4 vCPUs (AMD EPYC), summing to 53 s.", "Our DFT code, HSE06 single point with band energies, 2 runs (8 atoms, 75 k-points): 70 s (bands at 3 k-points) and 91 s (bands at 2 k-points) on 16 vCPUs.", "Our DFT code, HSE06 single point (8 atoms, 75 k-points): 54 s on 16 vCPUs (Intel Xeon).", "Our DFT code, r²SCAN single point with band energies (8 atoms, 75 k-points, bands at 4 k-points): 14 s on 4 vCPUs (Intel Xeon).", "Our DFT code, r²SCAN DFPT permittivity and Born charges with their ground state (8 atoms, 32 k-points): 14 min on 4 vCPUs (Intel Xeon).", "Our DFT code, r²SCAN DFPT Γ-point phonons with their ground state (8 atoms, 32 k-points): 14 min on 16 vCPUs (Intel Xeon).", "pydefect, finite-size charge corrections, 32 runs: 2 to 4 s each on 4 vCPUs, summing to 74 s.", "Its runs, timed or not, include those on the perfect crystal, and any on an element, but not those behind its hull of competing phases."]}}